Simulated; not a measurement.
{"formula": "GaAlN2", "space_group": "Pmc2_1", "property": "vacancy", "of": {"defect": "N vacancy", "site": ["N", "2a", 0, 0.1734, 0.385], "charge": 0}, "method": {"name": "r²SCAN supercell, relaxed in a fixed cell", "program": "dft", "known_error": "In 25 pure metals the vacancy's energy was 0.3 eV from the measured one on average and up to 1.1 eV off, and five vacancies other than O's in compounds with a gap were 0.2 to 1.1 eV too low; no alloy or metallic compound was checked, and of magnetic compounds only two oxides, whose O vacancies were 0.3 and 0.9 eV too high."}, "notes": ["It is in a supercell of 96 atoms that repeats every 10.9 Å.", "In the compound the chemical potential of N is at most its element's, and wherever it is lower, the vacancy costs less by as much.", "Only the neutral defect was calculated, though in a crystal with a gap a charged one may cost less.", "An element's sites are numbered in the order in which the structure lists them.", "The remaining notes are on the crystal's structure and ground state.", "The gap in r²SCAN is typically 20 to 30% too narrow, by our tests."], "structure": {"cell": {"a": 3.145, "b": 5.438, "c": 5.093}, "sites": [["Ga", "2a", 0, 0.1683, 0], ["Al", "2b", 0.5, 0.3342, 0.4995], ["N", "2a", 0, 0.1734, 0.385], ["N", "2b", 0.5, 0.3404, 0.8712]], "relaxed_in": "r²SCAN", "starting_structure": "an ordered model of a disordered alloy, made by putting other elements into a structure from the Materials Project or the Crystallography Open Database and relaxing it with the learned potential PET-OMat"}, "values": {"formation_energy_with_its_atom_put_in_its_element_eV": 5.21, "the_same_with_no_atom_moved_eV": 5.44, "element_as": "N₂ molecules", "change_of_net_moment_muB": 1.0}, "ground_state": {"method": "r²SCAN", "program": "dft", "energy_above_hull_meV_per_atom": 3, "magnetic_order": "none"}, "notes_on_the_results": {"notes": ["Of the sites that DFT relaxed, the cheapest is N1.", "Relaxing moves the nearest atoms: 2 Al by 0.02 Å inwards on average; 2 Ga by 0.07 Å inwards on average.", "The crystal's gap in r²SCAN is 3.56 eV, and the vacancy leaves 1.0 electrons in it, about 2.7 eV above the valence band.", "A learned potential (PET-OMat) gave DFT its first guesses, and found no other low minimum by pushing the atoms around this vacancy. Also relaxed: N2, 0.02 eV higher (its largest move is Ga's 0.12 Å and its highest filled level lies about 2.8 eV above the valence band)."]}, "run_times": {"this_property": ["The learned potential PET-OMat, relaxations of a supercell with a vacancy (95 atoms, 2 defect positions): 48 s on 16 vCPUs (AMD EPYC).", "r²SCAN relaxation in a fixed cell, 5 runs (9 k-points): from 26 s (96 atoms, 4 steps) to 51 s (95 atoms, spin-polarised, 4 steps) on 16 vCPUs (AMD EPYC), summing to 3.2 min.", "r²SCAN single point, 8 runs (95 atoms, spin-polarised): from 40 s (9 k-points) to 97 s (3×3×3 k-mesh) on 16 vCPUs (AMD EPYC), summing to 7.2 min.", "r²SCAN single point, 2 runs (8 atoms): 5 s (108 k-points) and 9 s (324 k-points) on 4 vCPUs (AMD EPYC).", "Together these used 3.0 vCPU-hours.", "Its runs, timed or not, include those on the perfect crystal, but not any shared ones behind its element's energy."]}}